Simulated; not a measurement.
{"formula": "Li2CdGeS4", "space_group": "Pmn2_1", "property": "infrared spectrum", "method": {"name": "r²SCAN, from the harmonic vibrations at Γ and the Born charges", "program": "dft", "known_error": "In our tests of r²SCAN on 200 measured infrared and Raman lines of 41 crystals, half of the frequencies were within 1.6% and nine in ten within 7%, soft ones worst, but no intensity was compared with a measurement."}, "notes": ["By symmetry, the optical modes are 10A2, seen in Raman spectra alone; and 13A1 + 9B1 + 13B2, seen in both Raman and infrared spectra.", "Only a few kinds of bond are examined in naming a mode's motion, so it may also stretch others.", "The lines are at their harmonic, transverse frequencies. Stability away from Γ wasn't calculated. Intensities are areas, averaged over directions and for a mole of the formula as it's written. A relative one has the largest as 100, and is null where symmetry forbids the line. Brackets give the direction of the field that is absorbed. Only the main shares of the kinetic energy are given.", "The remaining notes are on the crystal's structure and ground state.", "The gap in r²SCAN is typically 20 to 30% too narrow, by our tests."], "caution": "Some of these results are doubtful; see the notes after them.", "structure": {"cell": {"a": 7.775, "b": 6.856, "c": 6.403}, "sites": [["Li", "4b", 0.2462, 0.1703, 0], ["Cd", "2a", 0, 0.3513, 0.4987], ["Ge", "2a", 0, 0.6738, 1.001], ["S", "2a", 0, 0.365, 0.8981], ["S", "2a", 0, 0.6926, 0.3473], ["S", "4b", 0.2289, 0.8319, 0.8797]], "relaxed_in": "r²SCAN", "starting_structure": "a measured one from the Crystallography Open Database"}, "values": {"infrared_active_lines": 35, "strongest_line_cm-1": 356, "its_intensity_km_per_mol": 463, "total_intensity_km_per_mol": 2585, "highest_polar_longitudinal_frequency_cm-1": 438, "lines": [{"frequency_cm-1": 48, "symmetry": "A2", "relative_intensity": null, "raman_active": true, "kinetic_energy": "Cd 68%, S 19%"}, {"frequency_cm-1": 60, "symmetry": "A1 (∥ c)", "relative_intensity": 0, "raman_active": true, "kinetic_energy": "Cd 76%, S 21%"}, {"frequency_cm-1": 68, "symmetry": "B2 (∥ b)", "relative_intensity": 0, "raman_active": true, "kinetic_energy": "Cd 77%"}, {"frequency_cm-1": 79, "symmetry": "B1 (∥ a)", "relative_intensity": 6, "raman_active": true, "kinetic_energy": "S 46%, Cd 44%"}, {"frequency_cm-1": 84, "symmetry": "A2", "relative_intensity": null, "raman_active": true, "kinetic_energy": "S 83%, Li 17%", "motion": "turns GeS₄ groups"}, {"frequency_cm-1": 86, "symmetry": "A1 (∥ c)", "relative_intensity": 1, "raman_active": true, "kinetic_energy": "S 45%, Ge 33%, Cd 17%", "motion": "shifts GeS₄ groups"}, {"frequency_cm-1": 92, "symmetry": "B2 (∥ b)", "relative_intensity": 0, "raman_active": true, "kinetic_energy": "Cd 41%, S 30%, Ge 27%"}, {"frequency_cm-1": 103, "symmetry": "A1 (∥ c)", "relative_intensity": 4, "raman_active": true, "kinetic_energy": "Cd 43%, Ge 32%, S 22%"}, {"frequency_cm-1": 117, "symmetry": "B2 (∥ b)", "relative_intensity": 0, "raman_active": true, "kinetic_energy": "Ge 43%, S 34%, Cd 19%", "motion": "shifts GeS₄ groups"}, {"frequency_cm-1": 131, "symmetry": "A2", "relative_intensity": null, "raman_active": true, "kinetic_energy": "Ge 44%, S 39%, Cd 16%", "motion": "shifts GeS₄ groups"}, {"frequency_cm-1": 147, "symmetry": "A2", "relative_intensity": null, "raman_active": true, "kinetic_energy": "S 78%, Li 20%", "motion": "bends GeS₄ groups"}, {"frequency_cm-1": 153, "symmetry": "B1 (∥ a)", "relative_intensity": 0, "raman_active": true, "kinetic_energy": "S 69%, Li 17%", "motion": "bends GeS₄ groups"}, {"frequency_cm-1": 167, "symmetry": "A1 (∥ c)", "relative_intensity": 2, "raman_active": true, "kinetic_energy": "S 55%, Ge 30%"}, {"frequency_cm-1": 170, "symmetry": "B1 (∥ a)", "relative_intensity": 0, "raman_active": true, "kinetic_energy": "S 52%, Ge 29%", "motion": "bends GeS₄ groups"}, {"frequency_cm-1": 189, "symmetry": "B1 (∥ a)", "relative_intensity": 0, "raman_active": true, "kinetic_energy": "S 96%", "motion": "turns GeS₄ groups"}, {"frequency_cm-1": 191, "symmetry": "A2", "relative_intensity": null, "raman_active": true, "kinetic_energy": "S 73%, Li 20%"}, {"frequency_cm-1": 193, "symmetry": "B2 (∥ b)", "relative_intensity": 1, "raman_active": true, "kinetic_energy": "S 78%", "motion": "turns GeS₄ groups"}, {"frequency_cm-1": 221, "symmetry": "B1 (∥ a)", "relative_intensity": 28, "raman_active": true, "kinetic_energy": "S 78%", "motion": "turns GeS₄ groups"}, {"frequency_cm-1": 224, "symmetry": "A2", "relative_intensity": null, "raman_active": true, "kinetic_energy": "S 79%", "motion": "turns GeS₄ groups"}, {"frequency_cm-1": 240, "symmetry": "B2 (∥ b)", "relative_intensity": 5, "raman_active": true, "kinetic_energy": "S 79%", "motion": "bends GeS₄ groups"}, {"frequency_cm-1": 241, "symmetry": "A1 (∥ c)", "relative_intensity": 10, "raman_active": true, "kinetic_energy": "S 83%", "motion": "stretches Cd–S"}, {"frequency_cm-1": 257, "symmetry": "A1 (∥ c)", "relative_intensity": 5, "raman_active": true, "kinetic_energy": "S 77%", "motion": "bends GeS₄ groups"}, {"frequency_cm-1": 260, "symmetry": "B2 (∥ b)", "relative_intensity": 0, "raman_active": true, "kinetic_energy": "S 82%", "motion": "bends GeS₄ groups"}, {"frequency_cm-1": 273, "symmetry": "A1 (∥ c)", "relative_intensity": 14, "raman_active": true, "kinetic_energy": "S 86%", "motion": "bends GeS₄ groups"}, {"frequency_cm-1": 273, "symmetry": "B2 (∥ b)", "relative_intensity": 19, "raman_active": true, "kinetic_energy": "S 82%", "motion": "bends GeS₄ groups"}, {"frequency_cm-1": 331, "symmetry": "B2 (∥ b)", "relative_intensity": 16, "raman_active": true, "kinetic_energy": "S 53%, Li 46%"}, {"frequency_cm-1": 340, "symmetry": "B1 (∥ a)", "relative_intensity": 2, "raman_active": true, "kinetic_energy": "Li 83%"}, {"frequency_cm-1": 345, "symmetry": "A2", "relative_intensity": null, "raman_active": true, "kinetic_energy": "Li 82%, S 18%"}, {"frequency_cm-1": 346, "symmetry": "A1 (∥ c)", "relative_intensity": 0, "raman_active": true, "kinetic_energy": "Li 85%"}, {"frequency_cm-1": 353, "symmetry": "A1 (∥ c)", "relative_intensity": 97, "raman_active": true, "kinetic_energy": "Li 79%, S 18%"}, {"frequency_cm-1": 356, "symmetry": "B2 (∥ b)", "relative_intensity": 100, "raman_active": true, "kinetic_energy": "Li 87%"}, {"frequency_cm-1": 359, "symmetry": "B1 (∥ a)", "relative_intensity": 5, "raman_active": true, "kinetic_energy": "Li 76%, S 24%"}, {"frequency_cm-1": 360, "symmetry": "A2", "relative_intensity": null, "raman_active": true, "kinetic_energy": "Li 75%, S 23%"}, {"frequency_cm-1": 364, "symmetry": "A1 (∥ c)", "relative_intensity": 5, "raman_active": true, "kinetic_energy": "S 88%", "motion": "stretches Ge–S symmetrically"}, {"frequency_cm-1": 369, "symmetry": "B2 (∥ b)", "relative_intensity": 0, "raman_active": true, "kinetic_energy": "Li 74%, S 25%"}, {"frequency_cm-1": 372, "symmetry": "B1 (∥ a)", "relative_intensity": 73, "raman_active": true, "kinetic_energy": "S 67%, Ge 26%", "motion": "stretches Ge–S antisymmetrically"}, {"frequency_cm-1": 376, "symmetry": "A1 (∥ c)", "relative_intensity": 5, "raman_active": true, "kinetic_energy": "Li 42%, S 40%, Ge 18%"}, {"frequency_cm-1": 377, "symmetry": "A2", "relative_intensity": null, "raman_active": true, "kinetic_energy": "S 67%, Ge 31%", "motion": "stretches Ge–S antisymmetrically"}, {"frequency_cm-1": 384, "symmetry": "A1 (∥ c)", "relative_intensity": 4, "raman_active": true, "kinetic_energy": "S 68%, Ge 31%", "motion": "stretches Ge–S antisymmetrically"}, {"frequency_cm-1": 388, "symmetry": "A2", "relative_intensity": null, "raman_active": true, "kinetic_energy": "Li 80%, S 20%"}, {"frequency_cm-1": 388, "symmetry": "B1 (∥ a)", "relative_intensity": 74, "raman_active": true, "kinetic_energy": "Li 80%, S 20%"}, {"frequency_cm-1": 388, "symmetry": "B2 (∥ b)", "relative_intensity": 5, "raman_active": true, "kinetic_energy": "S 68%, Ge 31%", "motion": "stretches Ge–S antisymmetrically"}, {"frequency_cm-1": 394, "symmetry": "A1 (∥ c)", "relative_intensity": 50, "raman_active": true, "kinetic_energy": "Li 47%, S 43%"}, {"frequency_cm-1": 396, "symmetry": "B2 (∥ b)", "relative_intensity": 19, "raman_active": true, "kinetic_energy": "S 62%, Ge 27%", "motion": "stretches Ge–S antisymmetrically"}, {"frequency_cm-1": 415, "symmetry": "B2 (∥ b)", "relative_intensity": 9, "raman_active": true, "kinetic_energy": "Li 52%, S 40%"}]}, "ground_state": {"method": "r²SCAN", "program": "dft", "energy_above_hull_meV_per_atom": 0, "magnetic_order": "none"}, "notes_on_the_results": {"notes": ["The second strongest line, at 353 cm⁻¹, is 97% as strong as the strongest, so a small error could make them change places.", "The Born charges, as means over directions and each element's atoms, are 1.05 for Li, 2.14 for Cd, 2.72 for Ge and −1.74 for S. A line's dipole needn't follow from the mean Born charges, since their principal values run from 1.66 to 2.48 for Cd, from 2.15 to 3.07 for Ge and from −2.50 to −1.24 for S."]}, "run_times": {"this_property": ["r²SCAN DFPT Γ-point phonons, permittivity and Born charges with their ground state (16 atoms, 48 k-points, further k-points of its own for the field's response): 61 s on 16 vCPUs (AMD EPYC)."]}}